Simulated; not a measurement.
{"formula": "MgInGa14", "space_group": "Amm2", "property": "optical response and colour of a metal", "method": {"name": "r²SCAN", "program": "dft", "known_error": "In our tests on 21 metals, its reflectance near 633 nm missed the measured one by 4 percentage points in the median, but by 19 to 28 in copper, TiN and AuAl₂, and in an earlier test by 38 in VN."}, "notes": ["The spectrum is that of independent particles, without local fields or spin–orbit coupling. The free electrons' damping isn't calculated, but taken as 0.1 eV. The transitions between bands are smeared by 0.1 eV, and their lifetimes, which would smooth peaks and dips, are left out.", "A reflectance is a flat surface's at normal incidence, and the colour is that of its mirror reflection in daylight. They and ε are means over polarisations. The film is free-standing and has that mean ε, and the sunlight is AM1.5G. The sphere is far smaller than the wavelength, and a value for a range is a mean over photon energy.", "The lowest plasmon is taken as the first energy at which ε₁ rises through zero with an ε₂ under 2, or under 5 if that zero is sharp. The strongest peak of energy loss can lie far higher. Over 8 eV ε₁ often grazes zero, so the plasmon can be many eV wide, and another zero could have counted. Its energy hasn't been tested against measurement."], "caution": "The crystal's structure or ground state is in some doubt; see the notes after the results.", "structure": {"cell": {"a": 7.87, "b": 7.706, "c": 9.95}, "sites": [["Mg", "2a", 0, 0, 0], ["In", "2a", 0, 0, 0.4689], ["Ga", "2b", 0.5, 0, -0.0086], ["Ga", "2b", 0.5, 0, 0.4344], ["Ga", "4c", 0.247, 0, 0.7886], ["Ga", "4c", 0.2489, 0, 0.23], ["Ga", "4d", 0, 0.2414, 0.7415], ["Ga", "4e", 0.5, 0.2642, 0.262], ["Ga", "8f", 0.2762, 0.2733, 0.0503]], "relaxed_in": "r²SCAN", "starting_structure": "a calculated one from the Alexandria database"}, "values": {"unscreened_plasma_energy_of_free_electrons_eV": 7.55, "least_unscreened_plasma_energy_over_polarisations_eV": 6.33, "polarisation_of_plasmon_and_onset": "along a", "lowest_plasmon_eV": 13.38, "interband_onset_eV": null, "reflectance_percent": {"450 nm": 89, "550 nm": 88, "633 nm": 88, "650 nm": 88}, "permittivity_at_633_nm": {"ε1": -48, "ε2": 24}, "interband_ε2": {"0.5 eV": 284, "0.75 eV": 147, "1 eV": 86, "1.25 eV": 62, "1.5 eV": 42, "2 eV": 23, "3 eV": 7.2, "5 eV": 1.7}, "plasmonic_quality_−ε1/ε2_at_633_nm": 2.0, "colour_CIELAB": {"L*": 95, "a*": 0, "b*": 0, "C*": 0}, "sunlight_absorbed_by_an_opaque_piece_percent": 11, "daylight_through_a_10_nm_film_percent": 9, "width_of_hyperbolic_range_eV": 0.0, "absorption_of_a_small_sphere_in_water_um2_per_um3": {"400 to 700 nm": 3.4, "700 to 1350 nm": 0.88}, "mean_interband_ε2_from_800_to_2500_nm": 108}, "ground_state": {"method": "r²SCAN", "program": "dft", "energy_above_hull_meV_per_atom": 126, "magnetic_order": "none"}, "notes_on_the_results": {"notes": ["The free electrons' plasma energy is 7.55 eV (8.3 along a, 7.9 along b and 6.3 along c). The plasmon is given for light polarised along a, where the crystal conducts best. With the transitions between bands, the lowest plasmon lies at 13.38 eV, where that polarisation's ε₁ rises through zero and ε₂, with the free electrons' part, is 0.08.", "For light polarised along a, the ε₂ of the transitions between bands is already over 1 at 0.3 eV, the lowest energy that is looked at, so no onset is given. A clear window, in which it stays under 1 just above the plasmon, is looked for only where the plasmon lies under 5 eV.", "The absorption of a small sphere of it in water has no strong, clear peak between 0.5 and 5 eV, but rises to 40 μm² per μm³ by 5 eV. The sphere's plasmon needs ε₁ near −3.5 and a small ε₂.", "The remaining notes are on the crystal's structure and ground state.", "The crystal's relaxation moved far from the starting structure."]}, "run_times": {"this_property": ["r²SCAN single point with independent-particle optics (16 atoms, 192 k-points, 96-point k-mesh for the optics, 194 bands, k·p interpolation between the k-points): 7.2 min on 4 vCPUs (Intel Xeon)."]}}